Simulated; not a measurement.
{"series": "cyclo[C(CH(CH3)2)CHCHC(CH3)(O)CHCH]* → cymene* + O* (cymene is p-cymene, C10H14), on the clean faces of conductors", "what_changes": "the face", "about": "These values are gathered from the members' own records, and the series may have further members that aren't given here. A pair of members is compared in the methods that have both. The methods disagree on it if two put it in opposite orders, each by more than any stated margin, and it's otherwise too close to tell if one is within that margin. Signs are counted likewise. A percentage is null where the mean size is within the margin. Agreement between methods doesn't show that they're right.", "quantities": [{"quantity": "the reaction's energy, in eV", "methods_and_checks": ["Plane-wave PAW DFT. rev-vdW-DF2 made the structures and vibrations, from starts that learned potentials proposed, and r²SCAN+rVV10, optB88-vdW and RPBE are single points on those structures. optB88-vdW is close kin to rev-vdW-DF2, so their agreement shows little, and RPBE has no dispersion, so it binds large fragments too weakly. A star marks what is adsorbed. Each fragment is alone in its cell on a clean face, where a film that grows is crowded and rough. Energies are electronic, with no zero-point energy unless they say so. Against 9 binding energies of H, O and small molecules on Ru, Rh and Ir, derived from measurements, the mean absolute error was 0.33 eV (29% of the mean size) in rev-vdW-DF2, 0.49 (43%) in r²SCAN+rVV10, 0.33 (29%) in optB88-vdW and 0.29 (25%) in RPBE. In rev-vdW-DF2, all of them were too strong. RPBE's error is mostly that of NH₃ and two alkanes, which it binds too weakly or not at all. In rev-vdW-DF2, 7 differences between them of over 0.2 eV (0.61 on average) were 25% off, and 100% had the right sign. So rev-vdW-DF2 missed our pass mark (0.2 eV and 25%, with differences under 50% off and 85% right in sign). Trends between faces are barely tested. No measured case had a halogen, a precursor or a large ligand, or was on Mo or a compound."], "members": [{"member": "Ru(10-11)", "rev-vdW-DF2": -1.17, "r²SCAN+rVV10": -1.24, "optB88-vdW": -1.16, "RPBE": -1.15}, {"member": "Ru(10-15)", "rev-vdW-DF2": -1.36, "r²SCAN+rVV10": -1.47, "optB88-vdW": -1.38, "RPBE": -1.59}], "agreement": {"margin": 0.05, "all methods but RPBE": {"on_each_member's_sign": {"agree": 2, "disagree": 0}, "on_each_pair's_order": {"agree": 1, "disagree": 0}}, "all methods": {"on_each_member's_sign": {"agree": 2, "disagree": 0}, "on_each_pair's_order": {"agree": 1, "disagree": 0}}, "r²SCAN+rVV10 against rev-vdW-DF2": {"on_each_member's_sign": {"agree": 2, "disagree": 0}, "on_each_pair's_order": {"agree": 1, "disagree": 0}, "mean_difference": -0.09, "mean_absolute_difference_as_percent_of_the_mean_size": 7.1, "mean_absolute_difference_in_changes_between_members_as_percent_of_their_mean_size": 21.1}, "optB88-vdW against rev-vdW-DF2": {"on_each_member's_sign": {"agree": 2, "disagree": 0}, "on_each_pair's_order": {"agree": 1, "disagree": 0}, "mean_difference": -0.005, "mean_absolute_difference_as_percent_of_the_mean_size": 1.2, "mean_absolute_difference_in_changes_between_members_as_percent_of_their_mean_size": 15.8}, "RPBE against rev-vdW-DF2": {"on_each_member's_sign": {"agree": 2, "disagree": 0}, "on_each_pair's_order": {"agree": 1, "disagree": 0}, "mean_difference": -0.105, "mean_absolute_difference_as_percent_of_the_mean_size": 9.9, "mean_absolute_difference_in_changes_between_members_as_percent_of_their_mean_size": 131.6}}}, {"quantity": "the barrier, as the rise from the reactants to the highest of them, the top and the products, in eV", "methods_and_checks": ["Plane-wave PAW DFT. rev-vdW-DF2 made the structures and vibrations, from starts that learned potentials proposed, and r²SCAN+rVV10, optB88-vdW and RPBE are single points on those structures. optB88-vdW is close kin to rev-vdW-DF2, so their agreement shows little, and RPBE has no dispersion, so it binds large fragments too weakly. A star marks what is adsorbed. Each fragment is alone in its cell on a clean face, where a film that grows is crowded and rough. Energies are electronic, with no zero-point energy unless they say so. Against 15 barriers of small molecules on Ru, Rh, Ir and NiAl, derived from measurements (three are those of functionals that match molecular beams, one of them RPBE), the mean absolute error was 0.41 eV (46% of the mean size) in rev-vdW-DF2, 0.50 (55%) in r²SCAN+rVV10, 0.35 (39%) in optB88-vdW and 0.16 (18%) in RPBE. On average rev-vdW-DF2 put the 7 from the gas 0.56 eV (77%) too low, the 5 splittings on the surface 0.29 eV (31%) too low and the 3 recombinations 0.28 eV (22%) too high. In rev-vdW-DF2, 29 differences between them of over 0.2 eV (0.87 on average) were 58% off, and 86% had the right sign. So rev-vdW-DF2 missed our pass mark (0.2 eV and 25%, with differences under 50% off and 85% right in sign). RPBE met it. Trends between faces are barely tested. No measured case had a halogen, a precursor or a large ligand, or was on Mo or a silicide."], "members": [{"member": "Ru(10-11)", "rev-vdW-DF2": 0.42, "r²SCAN+rVV10": 0.49, "optB88-vdW": 0.41, "RPBE": 0.43}, {"member": "Ru(10-15)", "rev-vdW-DF2": 0.2, "r²SCAN+rVV10": 0.21, "optB88-vdW": 0.12, "RPBE": 0.2}], "agreement": {"margin": 0.05, "all methods but RPBE": {"on_each_member's_sign": {"agree": 2, "disagree": 0}, "on_each_pair's_order": {"agree": 1, "disagree": 0}}, "all methods": {"on_each_member's_sign": {"agree": 2, "disagree": 0}, "on_each_pair's_order": {"agree": 1, "disagree": 0}}, "r²SCAN+rVV10 against rev-vdW-DF2": {"on_each_member's_sign": {"agree": 2, "disagree": 0}, "on_each_pair's_order": {"agree": 1, "disagree": 0}, "mean_difference": 0.04, "mean_absolute_difference_as_percent_of_the_mean_size": 12.9, "mean_absolute_difference_in_changes_between_members_as_percent_of_their_mean_size": 27.3}, "optB88-vdW against rev-vdW-DF2": {"on_each_member's_sign": {"agree": 2, "disagree": 0}, "on_each_pair's_order": {"agree": 1, "disagree": 0}, "mean_difference": -0.045, "mean_absolute_difference_as_percent_of_the_mean_size": 14.5, "mean_absolute_difference_in_changes_between_members_as_percent_of_their_mean_size": 31.8}, "RPBE against rev-vdW-DF2": {"on_each_member's_sign": {"agree": 2, "disagree": 0}, "on_each_pair's_order": {"agree": 1, "disagree": 0}, "mean_difference": 0.005, "mean_absolute_difference_as_percent_of_the_mean_size": 1.6, "mean_absolute_difference_in_changes_between_members_as_percent_of_their_mean_size": 4.5}}}]}